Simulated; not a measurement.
{"formula": "BiWO4", "space_group": "Cmcm", "property": "orbital make-up of the electronic states", "method": {"name": "r²SCAN+U (U = 3 eV on W), with Löwdin's projections of the states", "program": "our DFT code", "known_error": "In our tests on eleven compounds of Cr to Ni, VASP's U, which acts on other orbitals than our DFT code's, gave the d states 1 to 9 points more of the valence edge, in one made the lowest empty state another band's, and moved the d states' centre up by up to 0.4 eV and the anion's p down by up to 0.6 in the five where those were compared, while another choice of orbitals often changes a share by 10 to 60% of itself."}, "notes": ["Our DFT code projects the states on free atoms' orbitals, made orthogonal by Löwdin's method, and our own script averages over energy, so counts and shares are approximate.", "A shell's centre is the mean energy of the middle 80% of its filled states, over all its element's atoms, and its marks are the means around their 10% and 90% points. Its count includes its share of the bonds, so a formally empty shell has one too.", "What a shell has below the lowest energy that is counted, as in the 2s bands of N, O and F, is left out, so its count can be short.", "Energies are from the Fermi level, and states are counted down to −12 eV, or −17 for Bi 6s. A shell may have gaps between its marks, so its centre is a mean and needn't be a level. Weight in a distant band can pull a mark far out, and the centre too.", "The U lowers the filled states of the shell that it acts on and raises the empty ones, so these figures depend on its size.", "Densities of states are of both spins, and are converged to about 5%, except beside narrow peaks and in dips. Those at the Fermi level are averaged over about 0.1 eV, so beside a steep edge they take in its tail.", "The rest of the states lies in shells that aren't named, such as most elements' outer s, or in no orbital, as between the atoms. Most metals' empty p shells aren't projected on, so their neighbours' counts and shares take in part of that weight.", "These states are calculated without spin–orbit coupling, which would split Bi 6p and W 5d.", "The remaining notes are on the crystal's structure and ground state.", "The magnetic orders were compared without spin–orbit coupling, which is strong on W, and can change which is lowest.", "r²SCAN+U can choose the wrong magnetic order, or give one to a crystal that really has none.", "A U can give moments to a compound with one d electron that really has none, as it does the metal SrVO₃, and VO₂, whose ions really pair."], "caution": "The crystal's structure or ground state is in some doubt; see the notes after the results.", "structure": {"cell": {"a": 3.875, "b": 15.218, "c": 5.591}, "sites": [["Bi", "4c", 0, 0.3079, 0.25], ["W", "4c", 0, 0.0838, 0.25], ["O", "4a", 0, 0, 0], ["O", "4c", 0, 0.5912, 0.25], ["O", "8f", 0, 0.1878, 0.0158]], "relaxed_in": "r²SCAN+U (U = 3 eV on W)", "starting_structure": "a calculated one from the Alexandria database"}, "values": {"filled_shells": {"Bi 6s": {"electrons_per_atom": 1.8, "centre_eV": -10.8, "lower_mark_eV": -12.7, "upper_mark_eV": -3.7}, "Bi 6p": {"electrons_per_atom": 1.3, "centre_eV": -6.13, "lower_mark_eV": -8.1, "upper_mark_eV": -3.3}, "W 5d": {"electrons_per_atom": 3.3, "centre_eV": -6.01, "lower_mark_eV": -8.6, "upper_mark_eV": -1.0}, "O 2p": {"electrons_per_atom": 4.9, "centre_eV": -5.52, "lower_mark_eV": -8.2, "upper_mark_eV": -3.5}}, "states_at_the_fermi_level_per_eV_per_atom": 0.082, "mean_states_per_eV_per_atom_in_ranges_from_the_fermi_level": {"−1.5 to 0 eV": 0.088, "−0.3 to 0 eV": 0.078, "0 to 0.3 eV": 0.086, "0 to 1.5 eV": 0.29}, "shares_at_the_fermi_level_percent": {"W 5d": 60, "O 2p": 30, "Bi 6p": 6, "the rest": 3}, "states_at_the_fermi_level_per_eV_per_atom_of_its_element": {"Bi 6s": 0.0, "Bi 6p": 0.031, "W 5d": 0.3, "O 2p": 0.037}}, "ground_state": {"method": "r²SCAN+U", "program": "our DFT code", "energy_above_hull_meV_per_atom": 41, "magnetic_order": "ferromagnetic", "kind_of_order_is_decided_in_this_method": false}, "notes_on_the_results": {"notes": ["Within 1.5 eV of the Fermi level the density of states, per eV and atom and averaged over about 0.1 eV, is highest (0.46) at +0.70 eV. Within 1.5 eV of the Fermi level it is lowest (0.076) at −0.45 eV.", "The remaining notes are on the crystal's structure and ground state.", "The magnetic order is undecided, since the lowest states are too close to rank with confidence.", "The electrons with a U may settle in several states, and this is the lowest that a search found in this cell.", "The crystal comes out as a metal with its U, which suits insulators: a U favours moments, and an order of charges or orbitals that would open a gap can be missed.", "Spin–orbit coupling takes the ground state's density of states at the Fermi level from 0.08 to 0.10 per eV per atom."]}, "run_times": {"this_property": ["Our DFT code, r²SCAN+U single point with density of states (12 atoms, 700 k-points, 3,888-point k-mesh for the density of states, spin-polarised): 1.8 min on 16 vCPUs (AMD EPYC)."]}}